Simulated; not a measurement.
{"formula": "V6CrCo", "space_group": "Cmmm", "property": "magnetic ordering temperature, exchange couplings and magnons", "method": {"name": "r²SCAN linear response, with a classical Monte Carlo", "program": "The DFT code and UppASD 6.0.2"}, "notes": ["The spins are turned slightly, with all the electrons free to relax, and the energy is mapped on E = −Σ J e·e over pairs of unit vectors, so a positive J favours parallel spins.", "The response is on a k-mesh of 1,000 points, with 92 empty bands and a smearing of 0.1 eV.", "The model leaves out anisotropy, which can hold a collinear order against a small gain.", "The Curie–Weiss temperature is much rougher than an ordering temperature, and can have the wrong sign where couplings compete.", "A coupling's neighbours are the number of such pairs that an atom of its first site has, on average.", "An element's sites are numbered as they come in the structure.", "The remaining notes are on the crystal's structure and ground state.", "r²SCAN puts the magnetic metals Cr, Fe and Co too low in energy beside many of their compounds, so one that has been made can seem unstable, most of all where that element is among its competing phases."], "caution": "Some of these results are doubtful; see the notes after them.", "values": {"curie_temperature_K": null, "mean_field_temperature_K": null, "curie_weiss_temperature_K": 11, "model_keeps_the_order": false, "magnon_bandwidth_meV": null, "mean_spins_within_spheres_μB": {"Co": 0.35}, "chief_couplings": [{"pair": "Co–Co", "distance_Å": 4.07, "neighbours": 2, "J_meV": -0.62}, {"pair": "Co–Co", "distance_Å": 5.1, "neighbours": 4, "J_meV": 0.66}, {"pair": "Co–Co", "distance_Å": 5.84, "neighbours": 2, "J_meV": 1.43}, {"pair": "Co–Co", "distance_Å": 6.53, "neighbours": 8, "J_meV": 0.03}, {"pair": "Co–Co", "distance_Å": 8.14, "neighbours": 2, "J_meV": -0.15}, {"pair": "Co–Co", "distance_Å": 9.61, "neighbours": 8, "J_meV": -0.12}]}, "structure": {"cell": {"a": 5.836, "b": 8.376, "c": 4.07}, "sites": [["V", "4e", 0.25, 0.25, 0], ["V", "4h", 0.244, 0, 0.5], ["V", "4j", 0, 0.2508, 0.5], ["Cr", "2a", 0, 0, 0], ["Co", "2b", 0.5, 0, 0]], "relaxed_in": "r²SCAN", "starting_structure": "a calculated one from the Alexandria database"}, "ground_state": {"method": "r²SCAN", "program": "dft", "energy_above_hull_meV_per_atom": 36, "magnetic_order": "ferrimagnetic", "kind_of_order_is_decided_in_this_method": false}, "notes_on_the_results": {"notes": ["In this calculation it is a metal. The moment on V2 (0.11 μB) counts as induced, and not as a spin.", "All of one atom's couplings add up to: Co +2.96 meV. The model fades them out between 7 and 14 Å, and each sum is of the faded ones, though the chief couplings are given whole.", "Cooled in UppASD, the model ends in a spiral with a period of about 13 Å, 1.9 meV per spin below this order. That gain is 56.6% of the cooled state's energy. In that state the Co–Co pairs at 4.07 Å that are parallel in this order have a mean cosine of −0.35, and the Co–Co pairs at 9.61 Å that are parallel in this order have a mean cosine of −0.75.", "In a classical Monte Carlo (UppASD) the cooled state orders at 19 K, against 26 K in mean field. Since that state isn't the collinear order that was calculated, neither of its temperatures is given as a value. Couplings from small turns may not hold so far from the calculated order, so they suggest only that turning some spins would lower it. Moments this small change their size as they turn, which the model leaves out, so the temperatures may be wrong by a factor of two or more.", "The remaining notes are on the crystal's structure and ground state.", "The magnetic order is undecided, since the lowest states are too close to rank with confidence. DFT often gives a metal weak moments that the real one lacks, so this one's may not be real."]}, "run_times": {"this_property": ["r²SCAN single point (8 atoms, 160 k-points, spin-polarised, light settings): 15 s on 4 vCPUs (AMD EPYC).", "r²SCAN single point with exchange couplings (8 atoms, 1,000 k-points, spin-polarised): 13 min on 16 vCPUs (AMD EPYC).", "UppASD, classical Heisenberg Monte Carlo temperature scan with the model's ground state (1 spin and 58 couplings per cell, supercells of some thousands of spins): 24 s on 16 vCPUs (AMD EPYC).", "Together these used 3.6 vCPU-hours."]}}